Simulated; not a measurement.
{"formula": "C12H8N2O4S2", "space_group": "C2/c", "property": "relaxed structure and formation energy", "method": {"name": "r²SCAN+rVV10", "program": "dft", "known_error": "On molecular and organic crystals with hydrogen in our tests, none with a Hubbard U, it put 14 formation energies 0.1 eV per atom below their measured enthalpies, and made volumes 5% too small, on average. Its competing phases and elements may have used any of our builds. Put on one zero, their energies agreed within 0.13 meV per atom in nine of ten, but about one magnetic run in fifty ended in another state."}, "notes": ["A learned potential took the relaxation's first steps, and DFT finished it. No distortion of lower symmetry was looked for, except any that an order of spins or orbitals brings, so the crystal may be unstable against one.", "The hull is built from a list of measured and predicted phases of these elements, in the same method. Most of those were relaxed by a learned potential and then loosely by DFT, which in a few left the potential's cell as it was.", "The formation energy leaves out zero-point energy, which matters with so much hydrogen.", "The cohesive energy is relative to free atoms, and not to free molecules.", "An organic compound can lie far above the hull and still keep, since its bonds change only over high barriers.", "The groups are judged by their atoms' distances, and leave out bonds to metals.", "A label such as C1 counts that element's sites, in the structure's order.", "The formation energy is relative to graphite, H₂ molecules, O₂ molecules, N₂ molecules and orthorhombic S₈.", "Our list of phases has no other structure of this formula, so none was compared.", "In a crystal of molecules, the gap in r²SCAN+rVV10 was typically 35 to 45% narrower than by G₀W₀ in our tests."], "values": {"formation_energy_eV_per_atom": -0.039, "energy_above_hull_meV_per_atom": 454, "cohesive_energy_eV_per_atom": 4.98, "band_gap_eV": 2.37, "gap_is_direct": false, "least_direct_gap_eV": 2.39, "density_g_per_cm3": 1.68, "volume_Å3_per_atom": 10.9, "magnetic_order": "none", "covalent_groups_of_non_metals_per_formula_unit": {"C12H8N2O4S2": 1}, "dimensions_of_bonding": 0, "is_polar": false, "nearest_neighbours_Å": {"C–H": 1.08, "O–N": 1.23, "C–C": 1.38, "C–S": 1.77}, "neighbours": {"C1, C3, C4 and C6": "1 H at 1.08 Å and 2 C at 1.38 to 1.40 Å (C–C–C 119 to 120°)", "C2": "2 C at 1.40 Å (121° apart) and 1 S at 1.77 Å", "C5": "2 C at 1.39 Å and 1 N at 1.45 Å", "H1, H2, H3 and H4": "1 C at 1.08 Å", "O1 and O2": "1 N at 1.23 Å", "N": "2 O at 1.23 Å (123° apart) and 1 C at 1.45 Å", "S": "1 C at 1.77 Å and 1 S at 2.03 Å (C–S–S 106°)"}, "lowest_mixture_of_other_formulas": [{"formula": "(NH4)2SO4", "space_group": "Pna2_1", "share_of_atoms": 0.536, "formation_energy_eV_per_atom": -0.92, "structure_is_from": "the Materials Project"}, {"formula": "C", "share_of_atoms": 0.429}, {"formula": "S", "share_of_atoms": 0.036}], "energy_above_that_mixture_meV_per_atom": 454}, "structure": {"cell": {"a": 6.886, "b": 14.145, "c": 12.565, "beta": 93.81}, "sites": [["C", "8f", 0.0045, 0.2261, 0.0091], ["C", "8f", 0.0348, 0.2188, 0.6014], ["C", "8f", 0.0655, 0.158, 0.4246], ["C", "8f", 0.1462, 0.144, 0.645], ["C", "8f", 0.1739, 0.0834, 0.4693], ["C", "8f", 0.2154, 0.0755, 0.5787], ["H", "8f", 0.0371, 0.1619, 0.3391], ["H", "8f", 0.0865, 0.2856, 0.0428], ["H", "8f", 0.1792, 0.1384, 0.7302], ["H", "8f", 0.2001, 0.4833, 0.3885], ["O", "8f", 0.1791, 0.4404, 0.0607], ["O", "8f", 0.2239, 0.0251, 0.3022], ["N", "8f", 0.2444, 0.0117, 0.399], ["S", "8f", 0.0747, 0.3065, 0.8224]], "relaxed_in": "r²SCAN+rVV10", "before_relaxation": {"source": "a measured one from the Crystallography Open Database", "space_group": "C2/c", "cell": {"a": 7.117, "b": 14.169, "c": 12.647, "beta": 93.75}, "sites": [["C", "8f", 0.0035, 0.2259, 0.0078], ["C", "8f", 0.0343, 0.218, 0.6011], ["C", "8f", 0.064, 0.1591, 0.4254], ["C", "8f", 0.1435, 0.144, 0.643], ["C", "8f", 0.1712, 0.0854, 0.4686], ["C", "8f", 0.2122, 0.0767, 0.5764], ["H", "8f", 0.0376, 0.1635, 0.351], ["H", "8f", 0.076, 0.2774, 0.0361], ["H", "8f", 0.1709, 0.1396, 0.7173], ["H", "8f", 0.2138, 0.4745, 0.3957], ["O", "8f", 0.1805, 0.444, 0.0637], ["O", "8f", 0.22, 0.0278, 0.3014], ["N", "8f", 0.2422, 0.0143, 0.3973], ["S", "8f", 0.0739, 0.3049, 0.8214]]}}, "measured": ["Measured at 150 K: a = 7.117 Å, b = 14.169 Å, c = 12.647 Å and β = 93.75° (Wardell et al., Acta Crystallographica C, 2000; COD 2011069). The relaxed volume is 4.0% smaller. In the measured cell, the relaxed fractional coordinates put every atom but H within 0.07 Å of its measured place, and every H within 0.18 Å. A measured place of H is often rough, above all where it was found with X-rays, which hardly see H and put it too near the atom that it is bonded to."], "notes_on_the_results": {"notes": ["The strongest bonds, judged by their lengths, form separate C₁₂H₈O₄N₂S₂ groups, and the shortest contact between those is H–H at 2.26 Å. Between atoms other than H it is C–O at 3.13 Å.", "No moments survive from a start with parallel spins.", "The band gap is indirect, from a point near k = (0.36, 0, −0.08) to Γ. The least direct gap lies at a point near k = (0.24, 0, −0.09). Here k is in the reciprocal axes of the conventional cell."]}, "run_times": {"relaxation_and_ground_state": ["The learned potential PET-MAD, first guess at the structure, which DFT may not use (56 atoms): 36 s on 4 vCPUs (AMD EPYC).", "r²SCAN+rVV10 single point (56 atoms, 18 k-points, spin-polarised): 10 s on 16 vCPUs (AMD EPYC).", "r²SCAN+rVV10 relaxation, 3 runs (56 atoms): from 11 s (16 k-points, 2 steps) to 39 s (18 k-points, 13 steps) on 16 vCPUs, summing to 66 s.", "r²SCAN+rVV10 single point with band energies, 2 runs (56 atoms, 16 k-points): 10 s (bands at 46 k-points) and 13 s (bands at 39 k-points) on 16 vCPUs (AMD EPYC).", "Together these used 29 vCPU-minutes."]}}